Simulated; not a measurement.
{"material": "amorphous Ge₄₀Se₃₉S₂₁", "family": "selector and phase-change alloys", "design": {"base": "Ge", "second": "Se", "second_percent": 39, "third": "S", "third_percent": 21, "fourth": null, "fourth_percent": 0}, "nominal_atomic_percent": {"Ge": 40.0, "S": 21.0, "Se": 39.0}, "method": "One cell of this glass, which learned potentials quenched from the melt and DFT then relaxed. One cell's values scatter about the glass's. The melts were cooled under a load, which was chosen to bring six trial glasses near their measured densities. So fast a quench leaves more disorder than a real glass has, and the composition may really crystallise or unmix. VASP then calculated the cells in r²SCAN+rVV10 at one k-point, without spin. A learned potential proposes how the ions follow a strain or a field, and directions in which it slides are pinned. That can leave one cell's modulus a fifth too high. The moduli are Voigt's averages, an upper bound. Neighbours are counted within 0.4 Å of the sum of their covalent radii but not across four-membered rings, and their means are over the atoms. The mean bond length averages each kind of bond's median. The formation energy is from the elements' crystals and molecules, with no correction. The electrons' responses are plain r²SCAN's. The spectrum is of independent electrons on a finer mesh, with the empty bands raised by HSE06's shift. Tauc's line is fitted where α is 100,000 to 400,000 per cm. The index is at 1550 nm, from that spectrum alone. The index leaves out the defects' absorption, below the Tauc gap or under 0.25 eV in r²SCAN. A nearly gapless cell's index can be a fifth from the others'.", "check_against_measurements": {"summary": "Against measurements on chalcogenide films and glasses, this method's mean error, and its root-mean-square error in a change, were: density 3% low and 4% (32 cases, and 1 with no value); Young's modulus 14% low and 20% (32 cases); index 7% high and 11% (18 cases); dielectric constant κ 4% high and 24% (8 cases, and 2 with no value); Tauc gap 22% low and 29% (27 cases). Over amorphous materials of all sorts, they were 1% high and 2% for 50 bond lengths, and 1% high and 13% for 53 coordination numbers. Between like materials the Tauc gap did no better than predicting no change. There were too few cases to judge dielectric constant κ. No formation energy or thermal conductivity was compared.", "properties": {"density": {"bar": "met", "least_change_taken_as_resolved": "10%"}, "Young's modulus": {"bar": "missed, with an error in a change of 20%, against a bar of 13% and 44% for predicting no change", "least_change_taken_as_resolved": "22%"}, "refractive index": {"bar": "missed, with an error in a change of 11%, against a bar of 3.5% and 22% for predicting no change", "least_change_taken_as_resolved": "13%"}, "mean bond length": {"bar": "missed, with an error in a change of 2.7% among films, against a bar of 2% and 22% for predicting no change", "least_change_taken_as_resolved": "4%"}, "mean coordination number": {"bar": "missed, with an error in a change of 13% (15% among films), against a bar of 10% and 69% for predicting no change", "least_change_taken_as_resolved": "17%"}}, "failed": {"Tauc gap, between like materials": "an error in a change of 29%, against a bar of 9% and 24% for predicting no change"}}, "atoms_in_the_cell": {"Ge": 40, "S": 21, "Se": 39}, "density_g_per_cm3": 4.036, "youngs_modulus_gpa": 22.772, "mean_coordination": 2.82, "mean_bond_length_angstrom": 2.372, "formation_energy_ev_per_atom": -0.205, "bulk_modulus_gpa": 15.819, "shear_modulus_gpa": 9.036, "failures": [], "structure_from_the_learned_potential": {"cubic_cell_side_angstrom": 13.882, "positions_angstrom": {"Ge": [[1.87, 2.023, 12.144], [5.024, 0.32, 12.55], [8.962, 10.733, 5.231], [13.445, 5.476, 2.129], [3.965, 2.564, 4.495], [10.662, 1.686, 11.66], [5.528, 9.141, 13.145], [11.492, 3.928, 10.52], [10.799, 12.764, 3.131], [10.144, 6.629, 8.36], [7.473, 12.217, 2.529], [3.023, 13.031, 8.94], [2.046, 12.893, 5.105], [13.109, 11.588, 7.709], [2.145, 13.806, 0.646], [5.601, 11.52, 5.438], [3.562, 9.046, 11.022], [0.339, 6.847, 12.165], [2.262, 9.878, 0.728], [11.68, 8.854, 10.978], [6.871, 2.885, 6.83], [6.651, 4.84, 2.658], [9.924, 4.86, 1.256], [7.683, 5.105, 6.053], [1.31, 3.985, 9.075], [3.416, 6.831, 7.735], [8.114, 6.909, 0.312], [9.992, 3.273, 7.711], [1.487, 7.825, 1.993], [2.004, 5.634, 4.803], [4.469, 1.951, 9.51], [9.216, 10.136, 9.139], [6.941, 8.767, 7.185], [11.947, 12.38, 10.375], [13.477, 4.767, 7.271], [12.458, 13.37, 0.641], [6.204, 1.464, 1.817], [8.404, 0.454, 13.275], [13.701, 8.718, 9.293], [0.795, 11.81, 1.551]], "S": [[3.746, 12.407, 6.517], [4.388, 0.052, 0.939], [6.104, 6.148, 0.955], [8.653, 1.584, 7.213], [11.902, 2.588, 8.537], [6.689, 6.201, 4.393], [9.075, 8.85, 6.424], [3.56, 4.315, 5.797], [4.794, 10.775, 11.8], [0.433, 3.394, 11.126], [1.174, 6.655, 6.606], [6.84, 2.055, 13.494], [3.048, 7.073, 3.471], [9.583, 6.933, 2.015], [12.881, 9.467, 7.198], [10.355, 1.273, 0.091], [5.382, 12.399, 3.405], [11.98, 4.04, 1.241], [11.214, 12.66, 8.283], [8.802, 13.825, 3.287], [4.777, 7.4, 11.947]], "Se": [[10.919, 11.513, 1.188], [4.624, 3.484, 2.288], [3.105, 9.2, 8.759], [7.894, 9.109, 13.419], [4.554, 9.517, 1.367], [2.899, 5.56, 9.794], [1.536, 9.208, 12.342], [11.176, 11.441, 5.07], [6.691, 9.927, 9.176], [5.371, 13.685, 9.399], [8.781, 0.266, 10.962], [4.136, 2.757, 11.808], [8.19, 10.047, 3.098], [7.599, 12.279, 6.436], [1.332, 5.86, 0.497], [0.221, 11.426, 9.886], [1.28, 2.172, 0.535], [12.597, 6.231, 9.082], [1.797, 11.061, 3.682], [2.224, 13.529, 11.997], [10.056, 4.774, 5.826], [0.191, 13.407, 6.486], [13.124, 7.678, 2.878], [9.099, 5.148, 12.942], [8.524, 3.394, 2.581], [6.971, 6.499, 7.877], [5.299, 9.177, 5.527], [5.773, 1.366, 5.388], [2.432, 1.722, 8.357], [10.529, 10.966, 11.618], [9.492, 7.949, 10.415], [7.378, 12.313, 0.131], [12.189, 7.85, 13.079], [0.477, 4.114, 3.829], [12.696, 0.423, 11.389], [5.82, 3.688, 8.79], [9.188, 4.529, 9.56], [12.493, 0.449, 2.991], [2.147, 1.116, 3.911]]}}, "structure_relaxed_by_dft": {"cubic_cell_side_angstrom": 13.992, "positions_angstrom": {"Ge": [[1.876, 1.919, 12.291], [4.836, 0.227, 12.419], [8.927, 10.834, 5.177], [13.709, 5.51, 2.346], [3.753, 2.962, 4.77], [10.588, 1.739, 11.721], [5.726, 9.186, 13.222], [11.524, 3.948, 10.653], [10.838, 12.679, 2.956], [10.211, 6.728, 8.483], [7.467, 12.269, 2.416], [2.648, 13.396, 9.152], [1.907, 12.601, 4.985], [13.162, 11.671, 7.781], [2.145, 13.955, 1.489], [5.519, 11.555, 5.336], [3.729, 9.202, 11.1], [0.286, 6.991, 12.386], [2.415, 9.898, 0.716], [11.785, 8.975, 11.167], [6.92, 2.916, 6.907], [6.799, 4.81, 2.61], [10.154, 4.919, 1.451], [7.705, 5.153, 6.086], [1.273, 4.103, 9.251], [3.417, 7.023, 7.913], [8.384, 6.988, 0.391], [10.077, 3.346, 7.77], [1.567, 7.929, 2.049], [2.25, 5.881, 4.971], [4.475, 2.016, 9.531], [9.51, 10.011, 9.201], [7.106, 8.844, 7.178], [11.931, 12.55, 10.412], [13.638, 4.936, 7.362], [12.649, 12.875, 0.389], [6.064, 1.414, 1.871], [8.302, 0.576, 13.375], [13.779, 8.813, 9.399], [0.85, 11.764, 1.414]], "S": [[3.634, 12.257, 6.396], [4.275, 0.091, 0.765], [6.374, 6.154, 0.877], [8.747, 1.647, 7.268], [11.996, 2.693, 8.609], [6.883, 6.231, 4.321], [9.162, 8.895, 6.263], [4.007, 4.94, 5.973], [5.002, 10.881, 11.933], [0.477, 3.374, 11.329], [1.175, 6.839, 6.701], [6.749, 2.125, 13.714], [3.159, 7.314, 3.525], [9.791, 7.012, 2.154], [12.909, 9.545, 7.305], [10.308, 1.298, 13.988], [5.367, 12.44, 3.285], [12.165, 3.994, 1.758], [11.259, 12.783, 8.29], [8.882, 13.85, 3.101], [4.961, 7.509, 11.94]], "Se": [[11.034, 11.171, 1.204], [4.755, 3.586, 2.359], [3.156, 9.506, 8.907], [8.09, 9.195, 13.589], [4.711, 9.433, 1.335], [2.882, 5.699, 9.936], [1.696, 9.278, 12.443], [11.128, 11.61, 5.063], [6.986, 10.032, 9.19], [5.146, 13.791, 9.334], [8.628, 0.424, 11.033], [4.123, 2.726, 11.886], [8.168, 10.104, 3.05], [7.513, 12.398, 6.306], [1.357, 5.941, 0.564], [0.09, 11.524, 10.021], [1.116, 1.967, 0.547], [12.676, 6.374, 9.151], [1.099, 10.829, 3.669], [2.257, 13.615, 11.794], [10.104, 4.864, 5.909], [0.198, 13.379, 6.482], [13.337, 7.745, 2.999], [9.539, 5.269, 13.174], [8.694, 3.388, 2.598], [6.957, 6.583, 7.886], [5.393, 9.186, 5.566], [5.618, 1.552, 5.571], [2.419, 1.988, 8.349], [10.442, 11.086, 11.57], [9.643, 7.878, 10.676], [7.424, 12.419, 0.037], [12.421, 8.266, 13.376], [0.937, 4.171, 3.921], [12.666, 0.524, 11.341], [6.046, 3.64, 9.029], [9.271, 4.615, 9.633], [12.632, 0.129, 2.587], [2.272, 0.628, 3.794]]}}, "run_times": ["melt and quench on a learned NEP in LAMMPS, and an anneal on PET-MAD-S 1.6, 6 runs (100 atoms): 835 to 842 s each on 4 vCPUs (Intel Xeon).", "r²SCAN+rVV10 relaxation in VASP, 6 runs (100 atoms): 468 to 1,353 s each on 16 vCPUs (AMD EPYC, Intel Xeon).", "r²SCAN response to a field in VASP, 4 runs (100 atoms): 992 to 3,648 s each on 16 vCPUs (AMD EPYC, Intel Xeon).", "r²SCAN+rVV10 force constants in VASP, 4 runs (100 atoms): 473 to 790 s each on 16 vCPUs (AMD EPYC).", "r²SCAN+rVV10 elastic constants in VASP, 6 runs (100 atoms): 475 to 1,132 s each on 16 vCPUs (AMD EPYC, Intel Xeon).", "HSE06 levels in VASP, 4 runs (100 atoms): 127 to 198 s each on 16 vCPUs (AMD EPYC).", "r²SCAN optical spectrum in VASP, 4 runs (100 atoms): 549 to 804 s each on 16 vCPUs (AMD EPYC)."]}